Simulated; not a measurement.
{"property": "core-level binding energies and their shifts (XPS)", "surface": "α-cristobalite SiO₂(101) with 4.9 OCH₃ per nm²", "species": "HfCl4 (hafnium tetrachloride), adsorbed whole. Its Hf is bonded to 2 O of the surface.", "structure_from": "r²SCAN+rVV10 in our DFT code relaxed it, after a search with a learned potential. It's the lowest structure found in which the adsorbate stays whole, and its reactions, which may lead lower, weren't searched for. In that functional it lies at -1.07 eV from the clean slab and the free adsorbate.", "series": ["Core levels after adsorption of the compounds MCl4 on α-cristobalite SiO₂(101) with 4.9 OCH₃ per nm², changing the central atom M", "Core levels after adsorption of HfCl4 on α-cristobalite SiO₂(101), changing how the surface is ended"], "slab": "The slab was cut from the bulk crystal, with two sheets of tetrahedra. Its lowest layers are held at the bulk's places, and their cut bonds are capped with H. Its top was annealed with the learned potential PET-MAD-S 1.6, and r²SCAN+rVV10 then chose among several forms. Here its cell has 64 O, 32 Si, 32 H, 8 C, Hf and 4 Cl in all, on 1.63 nm², which makes 0.61 of the added species per nm².", "definition": "A binding energy is the energy that takes one electron out of that atom's core shell, with the other electrons relaxed and the nuclei held, as in the main line of an X-ray photoelectron spectrum (XPS). It counts from the clean face's vacuum level, with the substrate's own lines held where they are on the clean face, as spectra are aligned in practice. A measured spectrum counts from the sample's Fermi level, and so lies several eV lower, so it's the distances between the lines here, the substrate's included, that compare with one. A shift is this line less the other, so that a positive one is a higher binding energy. Its initial-state part is the change in the depth of the shell's Kohn–Sham level without a hole, and its final-state part is the rest, which is negative where the hole is better screened. Satellites, multiplets and vibrations are left out.", "method": "Plane-wave PAW DFT in VASP 6.6.1, in r²SCAN, HSE06 and PBEsol, all on that one structure, with a cutoff of 450 eV, real-space projectors, Gaussian smearing of 0.05 eV, the Γ point, and the Coulomb kernel cut off across the vacuum. The PAW files are O, Si_GW, H, C, Hf_sv_GW and Cl_GW. Each energy is the difference of two self-consistent total energies, with and without the hole (ΔSCF). The hole is spherical and has no spin, and the rest of the core is frozen. The runs have no spin. The electron leaves the slab. Our own classical correction turns the thin slab, with a hole in every cell, into a thick solid with one hole. It treats the hole as a charge in a layered dielectric (after Komsa and Pasquarello, Phys. Rev. Lett. 110, 095505, 2013), whose permittivity is the slab's own answer to a field in r²SCAN. With a hole the bands' fillings are held, with few or no empty bands, so VASP's warnings of too few bands and of their order are expected. The energy is minimised until a step gains under 3 meV, or for at most 16 steps (twice, if those still gain over 30), in PBEsol from the ground state's orbitals, and then in each other functional from the last one's. That aims at the state which grows out of the ground state, though where the hole pulls an empty level down, electrons can drift into it. Charges are Bader's, from critic2, and count the hole's own. They're only a rough guide to a shift, since a hole makes its atom's basin swell, and the border between two atoms of one element moves easily. So a species' gain of Bader electrons overstates what the hole draws from the slab, most of all where its atom is bonded to the surface. A bond here is a distance within about 0.4 Å of the sum of two covalent radii.", "scale": "The calculation gives only differences, so each functional is made to match one measured line of each element, which no shift depends on: Hf 4f7/2 at 14.2 eV from the Fermi level in hafnium (as given by the X-Ray Data Booklet), with HSE06 made to match r²SCAN on HfCl4 gas instead; Cl 2p3/2 at 207.39 eV in HCl gas (as given by Beach, 1985); O 1s at 539.9 eV in H2O gas (as given by Ozaki et al., 2016); Si 2p3/2 at 107.1 eV in SiH4 gas (our estimate from the 107.3 eV that Ozaki et al., 2016 give for Si 2p, which we take for the doublet's centre). ", "known_errors": "Our lab check was on OH, water and small molecules on oxides, half of them on TiO₂. r²SCAN missed 14 measured shifts between two lines of one element in one sample by 0.30 eV on average, or 11% of their mean size (HSE06 by 0.31 eV and PBEsol by 0.29 eV), and by 1.1 at most, and had the right sign in 14 of the 14 of 0.2 eV or more. It missed 4 distances between lines of unlike elements by 0.34 eV on average, or 0.16% (HSE06 by 0.26 eV and PBEsol by 0.53 eV), and by 0.5 at most. That met our own marks. It had no case like this one, with such a species on this sort of substrate, so these values' errors may be larger. A transition metal's own line in a compound is less sure: r²SCAN missed 6 measured shifts of Ti, Cr, Fe and Co between gases by 0.45 eV on average, or 18% (HSE06 by 0.30 eV). The scale of Hf is set in a metallic crystal, and carries over to other materials less well. On such scales r²SCAN's binding energies of gases were off from measurements by -0.1 to +0.1 eV for Sn, -1.2 to -0.3 eV for Ti, -1.1 to -0.3 eV for Cr, +0.3 to +0.4 eV for Fe and +0.2 to +0.9 eV for Co (at most 0.3%), and no other element was tested. A distance between such a line and another element's has that error too, and shifts between like compounds should be surer. On the molecules by which we chose the PAW files, r²SCAN's shifts differed on average from those of all-electron PySCF, whose whole core relaxes, by 0.04 eV for Hf (2%; 3 molecules; 0.25 eV in the final-state part alone), 0.09 eV for Cl (3%; 7 molecules; 0.03 eV in the final-state part alone), 0.03 eV for O (2%; 8 molecules; 0.05 eV in the final-state part alone) and 0.18 eV for Si (7%; 6 molecules; 0.11 eV in the final-state part alone). In tests on a few insulators and semiconductors, a line moved by 0.03 eV on average and 0.16 at most with the holes twice as far apart, at the same coverage (21 holes, in PBEsol); by 0.03 eV on average and 0.10 at most with a thicker slab (9 holes, in PBEsol); by 0.01 eV on average and 0.08 at most with a finer k-mesh (15 holes, in PBEsol); by 0.03 eV on average and 0.13 at most with a cutoff of 600 eV and exact projectors (9 holes, in r²SCAN). Between our thin slabs of one compound, the distance of the substrate's own lines from each other varies by up to about 0.4 eV (0.7 in SrTiO₃). No shift of a surface species from a free molecule was checked against measurements, and such a one also has the error of the face's vacuum level. The lines are for this coverage, and include the field of the species in the other cells. In three PBEsol tests outside metals, a quarter of the coverage moved a line by 0.14 to 0.37 eV, or 14 to 27% of the species' change to the vacuum level. A line also depends on its structure: bonds 0.02 Å shorter moved one molecule's Hf 4f by 0.22 eV.", "substrate": {"about": "Its own lines are of a hole on one atom near the clean slab's middle, which is only 5 Å under its outermost atoms, moved by their initial-state shifts to the mean of that element's atoms there.", "binding_energy_eV": {"Si 2p3/2": {"r²SCAN": 107.61, "HSE06": 107.63, "PBEsol": 107.39}, "O 1s": {"r²SCAN": 536.85, "HSE06": 536.8, "PBEsol": 536.86}}, "electronic_permittivity_in_the_slab's_middle_in_r²SCAN": 2.2, "change_of_the_vacuum_level_from_the_clean_face's_in_r²SCAN_eV": 0.79}, "lines": [{"line": "Hf 4f7/2", "atom": "Hf1", "which_is": "Hf in HfCl4, bonded to 4 Cl, and to 2 O of the surface", "atoms_like_it_with_itself": 1, "bond_lengths_ang": {"Cl": [2.33, 2.33, 2.38, 2.4], "surface O": [2.28, 2.51]}, "height_over_the_clean_face's_outermost_heavy_atom_ang": 0.3, "binding_energy_eV": {"r²SCAN": 22.03, "HSE06": 22.03, "PBEsol": 21.59}, "shifts": [{"from": "free HfCl4's Hf bonded to 4 Cl", "eV": {"r²SCAN": -2.24, "HSE06": -2.24, "PBEsol": -2.3}, "initial-state_part_in_r²SCAN_eV": -1.39, "final-state_part_in_r²SCAN_eV": -0.85}], "in_r²SCAN": {"bader_charge_without_and_with_the_hole_e": [2.43, 2.44], "species'_gain_of_bader_electrons_with_the_hole": 0.18, "correction_for_the_hole's_images_already_included_eV": 2.16}}, {"line": "Cl 2p3/2", "atom": "Cl2", "which_is": "Cl in HfCl4, bonded to Hf", "atoms_like_it_with_itself": 4, "bond_lengths_ang": {"Hf": [2.38]}, "height_over_the_clean_face's_outermost_heavy_atom_ang": 0.0, "binding_energy_eV": {"r²SCAN": 203.03, "HSE06": 203.01, "PBEsol": 203.05}, "shifts": [{"from": "free HfCl4's Cl bonded to Hf", "eV": {"r²SCAN": -3.1, "HSE06": -3.14, "PBEsol": -3.09}, "initial-state_part_in_r²SCAN_eV": -2.2, "final-state_part_in_r²SCAN_eV": -0.9}], "in_r²SCAN": {"bader_charge_without_and_with_the_hole_e": [-0.64, 0.06], "species'_gain_of_bader_electrons_with_the_hole": 0.11, "range_of_the_like_atoms'_initial-state_shifts_from_this_one_eV": [-0.01, 0.51], "correction_for_the_hole's_images_already_included_eV": 2.12}}, {"line": "O 1s", "atom": "O3", "which_is": "surface O bonded to 2 Si, and to Hf of the species", "atoms_like_it_with_itself": 1, "bond_lengths_ang": {"Si": [1.64, 1.66], "species Hf": [2.51]}, "height_over_the_clean_face's_outermost_heavy_atom_ang": -2.2, "binding_energy_eV": {"r²SCAN": 537.7, "HSE06": 537.66, "PBEsol": 537.67}, "shifts": [{"from": "the substrate's own line", "eV": {"r²SCAN": 0.84, "HSE06": 0.86, "PBEsol": 0.8}, "initial-state_part_in_r²SCAN_eV": 1.04, "final-state_part_in_r²SCAN_eV": -0.2}], "in_r²SCAN": {"bader_charge_without_and_with_the_hole_e": [-1.61, -0.92], "correction_for_the_hole's_images_already_included_eV": 2.01}}, {"line": "O 1s", "atom": "O4", "which_is": "surface O bonded to C and Si, and to Hf of the species", "atoms_like_it_with_itself": 1, "bond_lengths_ang": {"C": [1.45], "Si": [1.66], "species Hf": [2.28]}, "height_over_the_clean_face's_outermost_heavy_atom_ang": -0.8, "binding_energy_eV": {"r²SCAN": 538.08, "HSE06": 538.07, "PBEsol": 538.11}, "shifts": [{"from": "the substrate's own line", "eV": {"r²SCAN": 1.23, "HSE06": 1.27, "PBEsol": 1.24}, "initial-state_part_in_r²SCAN_eV": 1.38, "final-state_part_in_r²SCAN_eV": -0.15}], "in_r²SCAN": {"bader_charge_without_and_with_the_hole_e": [-1.38, -0.8], "correction_for_the_hole's_images_already_included_eV": 2.07}}], "agreement_of_the_functionals": {"shifts_whose_sign_they_agree_on": 4, "shifts_whose_sign_they_disagree_on": 0, "their_mean_span": "0.05 eV, or 3% of the shifts' mean size"}, "clean_face's_top_atoms'_binding_energies_in_r²SCAN_eV": ["O bonded to C and Si, 0.8 Å deep: 537.05", "O bonded to 2 Si, 2.3 Å deep: 537.03", "O bonded to C and Si, 1.3 Å deep: 537.11", "O bonded to 2 Si, 2.7 Å deep: 536.99"], "structure": {"about": "In Å, with z along the outward normal. The atoms with lines are numbered, and the rest of the species and the slab's nearest atoms follow.", "cell_ang": [[12.857, 0.0, 0.0], [-2.052, 12.692, 0.0], [0.0, 0.0, 22.0]], "atoms": ["Hf1 0.00 0.00 0.00", "Cl2 1.66 -1.66 -0.38", "O3 -0.08 0.03 -2.51", "O4 -1.37 -1.46 -1.09", "Cl 1.49 1.79 0.20", "Cl -1.93 1.40 -0.29", "Cl -0.53 -0.67 2.16", "C -2.47 -2.18 -0.47", "Si -1.38 -0.97 -2.67", "Si 0.92 0.81 -3.58", "H -2.09 -2.60 0.46", "H -3.28 -1.48 -0.28", "H -2.79 -2.97 -1.14", "H 4.01 -0.58 -0.27", "O 0.28 0.59 -5.05", "O 2.37 0.14 -3.44", "O 0.99 2.35 -3.14", "O -2.72 -0.20 -3.04", "O -1.19 -2.18 -3.69", "H -1.68 4.06 -0.86", "H -0.32 4.19 0.26", "H -4.75 1.50 0.83", "H -4.56 3.06 0.03", "H 4.51 0.97 0.42", "O 0.99 -3.41 -3.02", "O 4.16 1.03 -1.59", "O 2.08 -4.87 -1.13", "C -5.20 2.18 0.11", "O 3.62 -3.31 -2.60", "C -0.76 4.61 -0.65", "Si 2.30 -4.25 -2.60"]}, "run_times": ["the ground state of a slab in VASP, in PBEsol and then r²SCAN and then HSE06, with its answer to a field (141 atoms): 1,765 s on 16 vCPUs (AMD EPYC).", "a core hole of a slab in VASP, in PBEsol and then r²SCAN and then HSE06, 4 runs (141 atoms): 973 to 1,396 s each on 16 vCPUs (AMD EPYC, Intel Xeon)."]}